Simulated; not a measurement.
{"formula": "Na4P4O12·4H2O", "space_group": "P2_1/c", "property": "refractive index and optical absorption", "method": {"name": "r²SCAN by independent particles, moved to HSE06's gap, without excitons, local fields, phonons or spin–orbit coupling", "program": "dft", "known_error": "In our tests on 54 crystals with direct gaps over 1.2 eV, it missed the refractive index measured below the gap by 3% on average, while Abbe numbers were about a quarter too high, and absorption near the edge was often only half the measured."}, "notes": ["The onsets share the error of HSE06's gap. In our tests on 19 crystals other than halides to which it gave over 6 eV, HSE06 missed the measured gap, mostly an edge of absorption, by 0.65 eV on average, and was usually too narrow.", "The remaining notes are on the crystal's structure and ground state.", "A real form can lie above another if it is made at high pressure or temperature. DFT can also misrank two forms, as r²SCAN puts rutile above anatase, and hcp Co above bcc.", "The gap in r²SCAN is typically 20 to 30% too narrow, by our tests."], "caution": "The crystal's structure or ground state is in some doubt; see the notes after the results.", "values": {"refractive_index_at_long_wavelengths": 1.48, "electronic_permittivity": 2.18, "refractive_index_at_589_nm": 1.49, "refractive_index_at_589_nm_by_polarisation": {"along b": 1.47, "at 22° from c": 1.49, "at 20° from a": 1.5}, "birefringence_at_long_wavelengths": 0.023, "birefringence_at_589_nm": 0.024, "abbe_number": 82, "onset_of_direct_absorption_at_1_per_μm_eV": 7.75, "onset_above_band_gap_eV": 0.56, "onset_of_direct_absorption_at_10_per_μm_eV": 8.98, "direct_absorption_at_589_nm_per_μm": 0, "efficiency_of_an_ideal_solar_cell_0.5_μm_thick_by_direct_absorption_percent": 0.0}, "measured": ["Measured: refractive index 1.517 (at 589 nm, greatest principal value).", "Measured: refractive index 1.481 (at 589 nm, least principal value)."], "structure": {"cell": {"a": 6.13, "b": 12.277, "c": 9.655, "beta": 92.01}, "sites": [["Na", "4e", 0.0644, 0.1254, 0.4257], ["Na", "4e", 0.2582, 0.0614, 0.029], ["H", "4e", 0.0091, 0.5798, 0.716], ["H", "4e", 0.0777, 0.703, 0.3581], ["H", "4e", 0.1332, 0.6524, 0.6118], ["H", "4e", 0.1665, 0.2246, 0.1602], ["P", "4e", 0.401, 0.0043, 0.6889], ["P", "4e", 0.4559, 0.6796, 0.9907], ["O", "4e", 0.0485, 0.1835, 0.2006], ["O", "4e", 0.0545, 0.5843, 0.6212], ["O", "4e", 0.1793, 0.0213, 0.6229], ["O", "4e", 0.2351, 0.7272, 0.0072], ["O", "4e", 0.3487, 0.2504, 0.5201], ["O", "4e", 0.4308, 0.5087, 0.3403], ["O", "4e", 0.4355, 0.5996, 0.8587], ["O", "4e", 0.4809, 0.0988, 0.3822]], "relaxed_in": "r²SCAN", "starting_structure": "a measured one from the Crystallography Open Database"}, "ground_state": {"method": "r²SCAN", "program": "dft", "energy_above_hull_meV_per_atom": 32, "magnetic_order": "none"}, "notes_on_the_results": {"notes": ["Every transition is moved up by 1.18 eV, which makes the least direct gap 7.19 eV, as in HSE06. That is also its band gap.", "The transition across r²SCAN's least direct gap, at Γ, is forbidden or nearly so: its Kane energy 2|p|²/m is under 0.01 eV. The first transition at that point whose mean Kane energy is 1 eV or more lies 1.78 eV higher.", "Direct absorption that is under 1 per μm, but can still matter in a thick piece, begins at the least direct gap of 7.19 eV.", "Some polarisation reaches 1 per μm at 7.62 eV, and at 7.88 eV all of them do, a spread of 0.26 eV. The first polarisation lies along b and the last at 25° from a, 90° apart.", "Up to 14 eV, the mean ε₂, smoothed by 0.1 eV, has a peak of 2.6 at 11.1 eV.", "The remaining notes are on the crystal's structure and ground state.", "The crystal lies 32 meV per atom above another structure of this formula, a measured one (COD 8000213) in space group P2_1/c too but with its atoms arranged differently."]}, "run_times": {"this_property": ["HSE06 single point with band energies (64 atoms, 12 k-points, bands at 6 k-points): 56 s on 32 vCPUs (Intel Xeon).", "r²SCAN single point with independent-particle optics (64 atoms, 36 k-points, 18-point k-mesh for the optics, 338 bands, k·p interpolation between the k-points): 1.9 min on 16 vCPUs (Intel Xeon).", "r²SCAN single point with independent-particle optics (64 atoms, 36 k-points, 1 k-point for the optics, 118 empty bands): 51 s on 16 vCPUs (Intel Xeon).", "Together these used 74 vCPU-minutes."]}}